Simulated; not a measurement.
{"formula": "ScZr2TiO", "space_group": "P4/mmm", "property": "plasma frequency and Fermi velocity", "method": {"name": "r²SCAN", "program": "The DFT code and BoltzTraP2 26.3.1", "known_error": "In our tests on 28 metals, its plasma frequencies missed the measured ones by 13% in the median and were mostly too high, most of all in the magnets Fe and FeSn, at 1.7 and 2.6 times the measured."}, "notes": ["BoltzTraP2 interpolated the bands from 288 irreducible k-points. The sums over the Fermi surface are at 300 K, without spin–orbit coupling. The plasma frequency is Drude's, unscreened. All electrons are taken to have one mean free path λ, which isn't calculated. Correlations that make electrons heavier are left out.", "These are the figures of the magnetic order that is given, and can change much with that order.", "The remaining notes are on the crystal's structure and ground state.", "r²SCAN can give a metal moments that are too large, or that the real one lacks, and can choose the wrong order."], "structure": {"cell": {"a": 4.538, "c": 4.315}, "sites": [["Sc", "1a", 0, 0, 0], ["Zr", "2e", 0, 0.5, 0.5], ["Ti", "1c", 0.5, 0.5, 0], ["O", "1b", 0, 0, 0.5]], "relaxed_in": "r²SCAN", "starting_structure": "a calculated one from the Alexandria database"}, "values": {"plasma_frequency_eV": 2.9, "rms_fermi_velocity_1e5_m_per_s": 3.2, "resistivity_times_mean_free_path_1e-16_ohm_m2": 19.2, "lowest_plasma_frequency_eV": 2.53, "highest_plasma_frequency_eV": 3.07, "resistivity_times_mean_free_path_along_best_axis_1e-16_ohm_m2": 17.4, "resistivity_times_mean_free_path_along_worst_axis_1e-16_ohm_m2": 24.2}, "ground_state": {"method": "r²SCAN", "program": "dft", "energy_above_hull_meV_per_atom": 92, "magnetic_order": "antiferromagnetic"}, "notes_on_the_results": {"notes": ["The plasma frequency is 3.07 eV in the ab plane and 2.53 along c, with a root mean square of 2.90. On their own k-mesh, these sums have 0.56 states per eV and atom at the Fermi level.", "The resistivity times λ is 17.4 × 10⁻¹⁶ Ω m² in the ab plane and 24.2 along c, with a harmonic mean of 19.2."]}, "run_times": {"this_property": ["r²SCAN single point with band energies, 5 runs (10 atoms, 8×8×8 k-mesh, spin-polarised): from 16 s (bands at 50 k-points) to 39 s (bands at 320 k-points) on 16 vCPUs (AMD EPYC), summing to 2.3 min.", "BoltzTraP2, band interpolation and Boltzmann transport, 3 runs (10 atoms, 16 bands): from 6 s (114 irreducible k-points) to 7 s (288 irreducible k-points) on 4 vCPUs (AMD EPYC), summing to 20 s.", "Together these used 38 vCPU-minutes."]}}